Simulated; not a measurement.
{"formula": "Cu2MnTi3S8", "space_group": "R-3m", "property": "magnetocrystalline anisotropy and orbital moments", "method": {"name": "r²SCAN with spin–orbit coupling, in the projected form, by second variation, summed by tetrahedra", "program": "dft", "known_error": "On 20 ferromagnetic metals in our tests, given their measured structures and orders, it had the measured easy direction for 16 and the anisotropy constant within a factor of two for 10, but another order can reverse its sign. r²SCAN has no unique form for spins that can tilt. On 60 random magnets with small cells, in the DFT code but with smearing, older PAW data and coarser k-meshes, the spin–orbit part in its multicollinear form, which we trust less, differed from the projected form's by a median of 21%, and had the other sign for 6. In the projected form, second variation came within 10% of self-consistent runs for 56 of the 58 of those that had both."}, "notes": ["The anisotropy field is 2K/M, the magnetic hardness is √(K/μ₀M²), and the bound on the energy product is for a coercivity as large as that field.", "The anisotropy is for 0 K, and includes the dipolar energy. We haven't tested the orbital moments against measurements.", "The remaining notes are on the crystal's structure and ground state.", "Without a U, r²SCAN can turn an insulating sulfide or selenide with moments into a metal, as r²SCAN did GaV₄S₈ in our tests, though most such metals had no gap in HSE06 either.", "r²SCAN can give a metal moments that are too large, or that the real one lacks, and can choose the wrong order."], "structure": {"cell": {"a": 7.029, "c": 17.559}, "sites": [["Cu", "6c", 0, 0, 0.3758], ["Mn", "3a", 0, 0, 0], ["Ti", "9d", 0.5, 0, 0.5], ["S", "6c", 0, 0, 0.2462], ["S", "18h", 0.1599, 0.8401, 0.087]], "relaxed_in": "r²SCAN", "starting_structure": "a calculated one from the Materials Project"}, "values": {"anisotropy_constant_MJ_per_m3": 0.048, "anisotropy_energy_meV_per_magnetic_atom": 0.075, "easy_axis": "c", "direction_is_clear_of_the_k_point_error": true, "anisotropy_field_T": 0.54, "magnetic_hardness_parameter": 1.1, "bound_on_the_energy_product_kJ_per_m3": 10, "spin_magnetisation_T": 0.22, "orbital_moments_μB": {"spins along c": {"Cu": 0.003, "Mn": 0.002, "Ti": -0.003}, "spins along a": {"Cu": 0.005, "Mn": 0.003, "Ti": -0.004}}}, "ground_state": {"method": "r²SCAN", "program": "dft", "energy_above_hull_meV_per_atom": 0, "magnetic_order": "ferromagnetic"}, "notes_on_the_results": {"notes": ["Spin–orbit coupling is added to the collinear state by second variation. In r²SCAN the spin moments within atomic spheres are Cu −0.04, Mn 3.93, Ti 0.21 μB.", "The easy axis is c. Spins at right angles to it, along a, cost 0.075 meV per magnetic atom more, so K = 0.048 MJ/m³, to within about 0.001 from the k-points and how they are summed.", "In meV per magnetic atom, the energy along a less that along c is made of +0.064 from spin–orbit coupling in second variation with smearing, +0.002 from removing the smearing and +0.009 from the dipolar fields between the atoms (without a sample's shape). Half the change in each element's spin–orbit energy is Cu +0.001, Mn +0.065, Ti +0.004, S −0.006. That splits what two elements cause together equally between them, and would add up to the first part if second order were exact.", "Orbital moments are means over a site's atoms, projected on orthogonalised (Löwdin) atomic orbitals, in second variation, and positive where parallel to the atom's spin.", "The dipolar part is summed over the spin density of the run without spin–orbit coupling. It leaves out each atom's field on itself, taking an atom to be all the points that lie nearest to it. With touching spheres as the atoms, it would be +0.007 meV per magnetic atom, in place of +0.009.", "In its projected form, r²SCAN sees the spin density only along the direction that is being tested, so a tilt of the spins away from that direction has no exchange field.", "The finest k-mesh has 1,568 points. The directions' energies are summed on it by tetrahedra, which have no smearing but converge more slowly with the k-mesh. The density, the spin and orbital moments and the elements' shares have a Gaussian smearing of 0.1 eV. The PAW data and the cutoff, of 528 eV, are the defaults of the DFT code."]}, "run_times": {"this_property": ["r²SCAN single point (14 atoms, 196 k-points, spin-polarised): 36 s on 4 vCPUs (Intel Xeon).", "NumPy and SciPy, dipolar sum over the spin density: 14 s on 4 vCPUs (Intel Xeon).", "r²SCAN single point with force-theorem magnetic anisotropy, continued from the converged state (14 atoms, 196 k-points, 1,568-point k-mesh for the non-self-consistent bands, spin-polarised): 6.9 min on 4 vCPUs (Intel Xeon).", "Together these used 31 vCPU-minutes."]}}